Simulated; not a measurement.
{"formula": "Mn2Au8Zn", "space_group": "C2/m", "property": "magnetic ground state among collinear orders", "method": {"name": "r²SCAN", "program": "dft", "known_error": "On metals of V to Ni other than oxides and halides in our tests, it told rightly whether a magnet has a net moment or is an antiferromagnet in 82 of 96, made strong magnets' net moments 14% too large on average, and gave moments to 13 of 22 that have no magnetic order. Its competing phases and elements may have used any of our builds. Put on one zero, their energies agreed within 0.13 meV per atom in nine of ten, but about one magnetic run in fifty ended in another state."}, "notes": ["The moments are spins alone, and a site's is that within a sphere whose radius is about 0.4 of its atom's shortest bond.", "The values with spin–orbit coupling rest on a further run, with no atom moved and the spins started along c. All the others leave it out.", "Plain r²SCAN's moments in the antiferromagnetic metals that we tested were about right where the measured ones are large, but 1 to 2 μB too high where those are about 2 μB or less. Plain r²SCAN also gives moments, small or large, to many metals that have no magnetic order."], "caution": "Some of these results are doubtful; see the notes after them.", "structure": {"cell": {"a": 14.489, "b": 4.117, "c": 6.529, "beta": 108.09}, "sites": [["Mn", "4i", 0.2769, 0, 0.3575], ["Au", "4i", 0.0982, 0, 0.4439], ["Au", "4i", 0.179, 0, 0.9093], ["Au", "4i", 0.3593, 0, 0.8124], ["Au", "4i", 0.456, 0, 0.2722], ["Zn", "2a", 0, 0, 0]], "relaxed_in": "r²SCAN", "starting_structure": "a calculated one from the Alexandria database"}, "values": {"magnetic_order": "antiferromagnetic", "kind_of_order_is_decided_in_this_method": true, "net_moment_μB_per_formula_unit": 0.0, "site_moments_μB": {"Mn": [4.25, -4.25]}, "with_spin_orbit": {"sizes_of_spin_moments_μB": {"Mn": 4.24}}, "without_it_on_the_same_k_points": {"sizes_of_spin_moments_μB": {"Mn": 4.25}}, "list_of_orders": [{"order": "the ground state's order (spins opposed in all of the Mn–Mn pairs at 3.13 Å, all at 4.89 Å and all at 5.96 Å)", "energy_meV_per_magnetic_atom": -6.6}, {"order": "spins opposed in all of the Mn–Mn pairs at 3.13 Å, none at 4.89 Å and all at 5.96 Å", "energy_meV_per_magnetic_atom": -3.5}, {"order": "parallel spins", "energy_meV_per_magnetic_atom": 0}, {"order": "spins opposed in all of the Mn–Mn pairs at 3.13 Å, none at 4.89 Å and none at 5.96 Å", "energy_meV_per_magnetic_atom": 1.4}]}, "ground_state": {"method": "r²SCAN", "program": "dft", "energy_above_hull_meV_per_atom": 26}, "notes_on_the_results": {"notes": ["By their coarse meshes of k-points, the list's energies can be several meV off.", "Spins are opposed in all of the Mn–Mn pairs at 3.04 Å and in none at 4.12 Å. The spins form alternating (001) layers, 1.8 to 4.4 Å apart.", "This is the lowest state found from 13 collinear starts. The list's distances and energies, per Mn, are from rougher runs with fewer k-points, on the structure relaxed from parallel spins. With the two compared states relaxed and with the full k-points, this state lies 15.7 meV per Mn below parallel spins. The list leaves out further states, from +2.3 up."]}}